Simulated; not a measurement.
{"formula": "TlScMo2O8", "space_group": "P-3m1", "property": "surface energy and band edges", "of": {"face": "(1 0 -1 2)", "termination": "O, with O at 0.87 Å beneath it as cut"}, "method": {"name": "r²SCAN on a slab, with HSE06 for the band edges that are marked so", "program": "dft", "known_error": "In our tests on ten faces, ionisation energies were on average 0.4 eV off in HSE06 and 0.8 in r²SCAN, and up to 1.1 and 1.7 too low (MgO), and seven faces' affinities 0.3 and 0.4 eV off on average, and up to 0.9 and 1.2; the surface energy is untested."}, "notes": ["The band edges are the crystal's own, and leave out the face's states in the gap.", "The cut isn't flat, but goes round some atoms.", "The cut breaks 11.0 Tl–O (2.97 to 3.36 Å) and 2.7 Sc–O (2.09 Å) bonds per nm², for the two new faces together.", "The slab is bare and stoichiometric. A learned potential (PET-OMat) chose its cut and starting positions, from which r²SCAN relaxed it, with its middle held. A reconstruction may have been missed.", "The remaining notes are on the crystal's structure and ground state.", "A real form can lie above another if it is made at high pressure or temperature. DFT can also misrank two forms, as r²SCAN puts rutile above anatase, and hcp Co above bcc.", "In a wide-gap oxide of Ti, V, Nb, Ta, Mo or W, the gap in r²SCAN is typically 0 to 15% below the measured edge of absorption, by our tests."], "caution": "The crystal's structure or ground state is in some doubt; see the notes after the results.", "structure": {"cell": {"a": 5.815, "c": 7.42}, "sites": [["Tl", "1a", 0, 0, 0], ["Sc", "1b", 0, 0, 0.5], ["Mo", "2d", "1/3", "2/3", 0.2545], ["O", "2d", "1/3", "2/3", 0.0225], ["O", "6i", 0.1658, 0.8342, 0.3311]], "relaxed_in": "r²SCAN", "starting_structure": "a calculated one from the Materials Project", "slab": {"atoms": 72, "thickness_A": 17.9, "surface_cell": {"a": 5.82, "b": 12.51, "gamma": 90.0}}}, "values": {"surface_energy_J_per_m2": 0.31, "ionisation_energy_eV": 8.05, "electron_affinity_eV": 4.12, "ionisation_energy_hse06_eV": 8.59, "electron_affinity_hse06_eV": 3.77, "gap_at_face_eV": 3.79, "filled_surface_states_above_valence_top_eV": 0.13, "tensile_surface_stress_averaged_over_directions_N_per_m": 0.3, "outer_atoms_move_out_from_slab_middle_A": {"O": -0.2}}, "ground_state": {"method": "r²SCAN", "program": "dft", "energy_above_hull_meV_per_atom": 7, "magnetic_order": "none"}, "notes_on_the_results": {"notes": ["The values leave out spin–orbit coupling, which takes the crystal's gap from 3.93 to 3.90 eV, and can move both band edges.", "The remaining notes are on the crystal's structure and ground state.", "The crystal lies 7 meV per atom above another structure of this formula, one from the Materials Project in space group Pnma."]}, "run_times": {"this_property": ["The learned potential PET-OMat, first guess at the structure, which DFT may not use (12 atoms): 11 s on 4 vCPUs (AMD EPYC).", "The learned potential PET-OMat, screening and relaxations of candidate slabs, 4 runs (at most 128 atoms): from 2.7 min (1 face) to 11 min (12 faces) on 16 vCPUs (AMD EPYC), summing to 22 min.", "r²SCAN relaxation in a fixed cell, 6 runs (cell with vacuum): from 26 s (48 atoms, 6 k-points, 6 steps) to 62 s (72 atoms, 6 k-points, 11 steps) on 16 vCPUs (AMD EPYC), summing to 3.6 min.", "r²SCAN single point, 8 runs (cell with vacuum): from 12 s (36 atoms, 12 k-points) to 88 s (96 atoms, 8 k-points) on 16 vCPUs (AMD EPYC), summing to 4.0 min.", "r²SCAN single point, 6 runs: from 11 s (12 atoms, 72 k-points) to 24 s (48 atoms, 3 k-points, cell with vacuum) on 4 vCPUs (AMD EPYC), summing to 1.7 min.", "r²SCAN single point with band energies, 3 runs (cell with vacuum): from 34 s (48 atoms, 12 k-points, bands at 22 k-points) to 80 s (72 atoms, 8 k-points, bands at 18 k-points) on 16 vCPUs (AMD EPYC), summing to 3.1 min.", "r²SCAN single point with band energies (12 atoms, 36 k-points, bands at 1 k-point): 7 s on 4 vCPUs (AMD EPYC).", "HSE06 single point with band energies (12 atoms, 36 k-points, bands at 2 k-points): 16 s on 16 vCPUs (AMD EPYC).", "HSE06 single point, 3 runs (cell with vacuum): from 36 s (36 atoms, 6 k-points) to 69 s (48 atoms, 6 k-points) on 16 vCPUs (AMD EPYC), summing to 2.5 min.", "Together these used 9.6 vCPU-hours.", "These runs were for 4 cuts of its faces together."]}}